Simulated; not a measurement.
{"formula": "DyPd2In", "space_group": "Fm-3m", "property": "Bader charges", "method": {"name": "r²SCAN, with Bader's analysis of the density", "program": "our DFT code", "known_error": "In our tests on ten compounds of lanthanides with 4f in the core, our DFT code's charge on the lanthanide was 0.03 to 0.08 e higher than VASP's, and no other element's differed by more."}, "notes": ["A Bader charge is not an oxidation state: in a salt it's usually smaller, and in an alloy it also counts how the atoms share the space.", "Our own script averages the atoms' charges, and gives any maximum of the density on a bond between two like atoms of a non-metal or metalloid to those atoms.", "Electrons between the atoms, as in an electride, count as an atom's unless the density has a maximum there.", "The remaining notes are on the crystal's structure and ground state.", "Dy is calculated as trivalent, with its 4f electrons held in the core, so their moment and levels are left out. Its PAW file is pslibrary's, regenerated with an added f projector that was set by agreement with VASP."], "structure": {"cell": {"a": 6.734}, "sites": [["Dy", "4a", 0, 0, 0], ["Pd", "8c", 0.25, 0.25, 0.25], ["In", "4b", 0.5, 0.5, 0.5]], "relaxed_in": "r²SCAN", "starting_structure": "a measured one from the Crystallography Open Database"}, "values": {"mean_charges_e": {"Dy": 1.62, "Pd": -0.93, "In": 0.24}, "mean_basin_volumes_Å3": {"Dy": 15.2, "Pd": 21.1, "In": 19.0}}, "ground_state": {"method": "r²SCAN", "program": "our DFT code", "energy_above_hull_meV_per_atom": 0, "magnetic_order_without_4f_moments": "none"}, "run_times": {"this_property": ["Our DFT code, r²SCAN single point with Bader charges (4 atoms, 14×14×14 k-mesh): 11 s on 4 vCPUs (AMD EPYC)."]}}